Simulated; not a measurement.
{"formula": "BaMg2Si2O7", "space_group": "C2/c", "property": "lattice thermal conductivity", "of": {"temperature_K": 300}, "method": {"name": "the phonons' Boltzmann equation with three-phonon, four-phonon and isotope scattering, and wave-like tunnelling between branches, on forces from r²SCAN", "program": "The DFT code, and phono3py 4.13, with our own scripts for the force constants, the four-phonon rates and the isotopes' scattering", "known_error": "In our test of r²SCAN near 300 K on 44 crystals that are bonded in three dimensions, it lay typically 13% above single crystals' measured values and 50% above polycrystals', and one in ten was off by a factor of 2. Our first tests had four-phonon rates from the quartic constants alone. With this record's method, on r²SCAN's or r²SCAN+rVV10's forces from the DFT code, 68 crystals' conductivities near 300 K lay a median of 12% above their measured values, and missed them by a factor of 1.3 on average. Most of those have no molecular ion."}, "notes": ["The conductivity is a mean over directions, for the perfect lattice as it is at 0 K, whether or not that survives to this temperature.", "The force constants were fitted to the forces in 70 randomly displaced supercells, with Born charges found by perturbation theory with r²SCAN.", "The strongest bonds set the cubic forces' share, which says little of a loosely held atom.", "The carriers' medians are weighted by the heat that each mode carries, and that of the free path needn't be the product of the other two. These medians follow whichever modes still carry the heat, so more scattering can raise them.", "Branches are counted from the lowest at each wavevector.", "The phonons' mesh has 90 wavevectors, and a listed mode's share of the heat is that of all its equivalent wavevectors together. The modes nearest Γ also stand for the longer waves that the mesh misses, so their shares, and those of the lowest frequencies, depend on the mesh. The four-phonon rates are sampled at random, so the lifetime and share of a mode that is scattered mostly that way can be far off.", "Tunnelling between branches is in the conductivity, and is left out of the shares of the heat and of the medians.", "An element's sites are numbered in the order in which the structure lists them.", "Wavevectors q are in the reciprocal axes of the conventional cell.", "The remaining notes are on the crystal's structure and ground state.", "The gap in r²SCAN is typically 20 to 30% too narrow, by our tests."], "structure": {"cell": {"a": 7.245, "b": 12.688, "c": 13.755, "beta": 90.21}, "sites": [["Ba", "8f", 0.1996, 0.0179, 0.1204], ["Mg", "4e", 0, 0.2293, 0.25], ["Mg", "4e", 0, 0.7691, 0.25], ["Mg", "8f", 0.0391, 0.235, 0.5095], ["Si", "8f", 0.1762, 0.3957, 0.6207], ["Si", "8f", 0.2142, 0.3729, 0.1337], ["O", "8f", 0.0049, 0.3204, 0.8654], ["O", "8f", 0.0762, 0.2741, 0.1138], ["O", "8f", 0.0911, 0.483, 0.1204], ["O", "8f", 0.1148, 0.1158, 0.9408], ["O", "8f", 0.1704, 0.1151, 0.2957], ["O", "8f", 0.222, 0.1418, 0.7536], ["O", "8f", 0.2514, 0.1394, 0.486]], "relaxed_in": "r²SCAN", "starting_structure": "a measured one from the Crystallography Open Database"}, "values": {"conductivity_W_per_m_K": 1.7, "conductivity_by_axis_W_per_m_K": {"a": 1.2, "b": 1.8, "c": 2.0}, "isotopically_pure_conductivity_W_per_m_K": 1.7, "conductivity_in_100_nm_grains_W_per_m_K": 1.4, "conductivity_by_axis_within_one_100_nm_grain_W_per_m_K": {"a": 1.1, "b": 1.7, "c": 1.5}, "frequency_below_which_heat_is_carried_in_100_nm_grains_cm-1": {"50%": 81, "90%": 381}, "percent_of_heat_by_the_lowest_three_branches_in_100_nm_grains": 44, "lattice_thermal_diffusivity_mm2_per_s": 0.77, "isochoric_heat_capacity_MJ_per_m3_K": 2.15, "heat_carriers": {"median_free_path_nm": 10, "median_speed_km_per_s": 3.1, "median_lifetime_ps": 2.7, "percent_of_heat_capacity_that_carries_half_the_heat": 0.27}, "frequency_below_which_heat_is_carried_cm-1": {"50%": 48, "90%": 327}, "percent_of_heat_by_frequency_cm-1": {"0 to 50": 55, "50 to 100": 11, "100 to 150": 6, "150 to 200": 6, "200 to 250": 5, "250 to 300": 4, "300 to 350": 3, "350 to 400": 2, "400 to 450": 2, "over 450": 5}, "percent_of_heat_by_branch": {"1": 20, "2": 27, "3": 11, "4": 1, "5": 1, "6": 1, "7 to 144": 39}, "modes_that_carry_the_most_heat": [{"branch": 1, "at": "q = (0, 0, 1/3)", "equivalent_wavevectors": 2, "frequency_cm-1": 28, "speed_km_per_s": 3.3, "lifetime_ps": 49, "percent_of_heat": 14.9}, {"branch": 2, "at": "q = (1/5, 0, 0)", "equivalent_wavevectors": 2, "frequency_cm-1": 33, "speed_km_per_s": 3.4, "lifetime_ps": 28, "percent_of_heat": 9.3}, {"branch": 3, "at": "q = (0, 0, 1/3)", "equivalent_wavevectors": 2, "frequency_cm-1": 48, "speed_km_per_s": 5.5, "lifetime_ps": 8.4, "percent_of_heat": 7.0}, {"branch": 2, "at": "q = (0, 0, 1/3)", "equivalent_wavevectors": 2, "frequency_cm-1": 32, "speed_km_per_s": 3.9, "lifetime_ps": 16, "percent_of_heat": 6.4}, {"branch": 2, "at": "q = (0, 1/3, 0)", "equivalent_wavevectors": 2, "frequency_cm-1": 34, "speed_km_per_s": 3.7, "lifetime_ps": 15, "percent_of_heat": 5.8}, {"branch": 1, "at": "q = (0, 1/3, 1/3)", "equivalent_wavevectors": 4, "frequency_cm-1": 37, "speed_km_per_s": 3.0, "lifetime_ps": 3.9, "percent_of_heat": 1.6}, {"branch": 3, "at": "q = (0, 1/3, 0)", "equivalent_wavevectors": 2, "frequency_cm-1": 49, "speed_km_per_s": 5.0, "lifetime_ps": 2.3, "percent_of_heat": 1.6}, {"branch": 1, "at": "q = (1/5, 0, 0)", "equivalent_wavevectors": 2, "frequency_cm-1": 30, "speed_km_per_s": 3.1, "lifetime_ps": 3.8, "percent_of_heat": 1.1}], "heat_capacity_weighted_anharmonic_linewidth_percent_of_frequency": 3.3, "cubic_forces_at_classical_thermal_displacements_percent_of_harmonic": 14, "four_phonon_percent_of_heat_carrying_phonons_scattering": 24, "tunnelling_percent_of_conductivity": 42}, "ground_state": {"method": "r²SCAN", "program": "dft", "energy_above_hull_meV_per_atom": 3, "magnetic_order": "none"}, "notes_on_the_results": {"notes": ["The isotopes' scattering is by Tamura's formula, with each atom's density of modes from our own sum over 6,944 wavevectors, in place of phono3py's widths.", "The four-phonon rates are our own sum of the golden rule. Beside the quartic constants, their amplitude has the cubic ones in second order, which cancel much of the quartic term where stiff bonds swing.", "Resonances, which the three-phonon rates already count, are subtracted from the four-phonon ones, and a rate that then falls below zero is set to zero.", "The conductivity may not be converged, since the mesh of phonons has only 90 wavevectors.", "The value along a is rough, since in the relaxation-time approximation it changes by 25% between a coarser mesh of phonons and this one.", "The conductivity would be 35% higher without four-phonon scattering, and unchanged in the relaxation-time approximation.", "Our own correction for the longest sound waves, which phono3py's mesh samples poorly, gives 13% of the conductivity.", "The grains' walls are taken to scatter every phonon. The conductivity in grains includes 0.70 W/(m K) of tunnelling, which was calculated again with the walls' scattering added to the modes' widths. The values by axis within one grain include tunnelling.", "Tunnelling isn't calculated again for the mean values without four-phonon scattering and with one isotope of each element, but is held at 0.70 W/(m K).", "By the fitted force constants, the lowest optical mode at Γ is 54 cm⁻¹, with 54% of its kinetic energy on O (28% on O6), 23% on Mg (17% on Mg1) and 17% on Ba; and the lowest mode of the waves that double the cell, at q = (1/2, 1/2, 1/2), is 34 cm⁻¹, with 48% of its kinetic energy on O (26% on O6), 30% on Ba and 16% on Mg. Under 40 cm⁻¹ the fit can be off by tens of cm⁻¹, and can hide a weak instability. A mode can be low because its atoms are heavy, so these shares needn't show which atom is held most loosely.", "A separate calculation of its harmonic spectrum, by frozen waves, found no imaginary mode at its own wavevectors."]}, "run_times": {"this_property": ["Drawing of randomly displaced supercells: 8 s on 4 vCPUs (AMD EPYC).", "r²SCAN single point, 74 runs: from 10 s (144 atoms, 1 k-point) to 54 s (240 atoms, 4 k-points) on 16 vCPUs (AMD EPYC), summing to 28 min.", "r²SCAN DFPT permittivity and Born charges with their ground state (48 atoms, 16 k-points, further k-points of its own for the field's response): 29 s on 16 vCPUs (AMD EPYC).", "phono3py and our own script, phonon Boltzmann transport with three-phonon scattering and randomly sampled four-phonon processes, after a fit of force constants to given forces (48 atoms, 90 three-phonon q-points): 27 min on 16 vCPUs (Intel Xeon).", "Together these used 15 vCPU-hours."]}}